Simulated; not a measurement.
{"formula": "NaCrGeS3", "space_group": "P2_1/m", "property": "band gap", "method": {"name": "HSE06, without phonons or spin–orbit coupling", "program": "dft", "known_error": "In our tests on 44 magnetic insulators of 3d metals, HSE06 missed the measured gap, mostly an edge of absorption, by 0.7 eV on average, and was usually too wide."}, "notes": ["Whether the gap is direct is judged in the zone of the magnetic cell, which is twice as large as the crystal's primitive cell and folds its bands.", "HSE06 can open a false gap in a magnetic chalcogenide, pnictide or intermetallic compound of V, Cr, Fe, Co or Ni that is really a metal, or make a real gap far too wide: in one of our tests three times the measured one.", "The remaining notes are on the crystal's structure and ground state.", "r²SCAN+rVV10 can choose the wrong magnetic order, or give one to a crystal that really has none."], "values": {"band_gap_eV": 1.78, "gap_type": "indirect", "least_direct_gap_eV": 1.9}, "structure": {"cell": {"a": 6.608, "b": 3.572, "c": 10.35, "beta": 103.25}, "sites": [["Na", "2e", 0.0533, 0.25, 0.1657], ["Cr", "2e", 0.5505, 0.25, 0.1447], ["Ge", "2e", 0.3651, 0.25, 0.5599], ["S", "2e", 0.2753, 0.25, 0.9462], ["S", "2e", 0.6197, 0.25, 0.7611], ["S", "2e", 0.8108, 0.25, 0.3557]], "relaxed_in": "r²SCAN+rVV10", "starting_structure": "a calculated one from the Open Quantum Materials Database"}, "ground_state": {"method": "r²SCAN+rVV10", "program": "dft", "energy_above_hull_meV_per_atom": 12, "band_gap_eV": 1.28, "magnetic_order": "antiferromagnetic"}, "run_times": {"this_property": ["HSE06 single point with band energies (24 atoms, 18 k-points, bands at 9 k-points, spin-polarised): 70 s on 16 vCPUs (Intel Xeon).", "PBEsol+U single point (24 atoms, 8 k-points, spin-polarised): 7 s on 4 vCPUs (AMD EPYC).", "HSE06 single point (24 atoms, 18 k-points, spin-polarised): 47 s on 16 vCPUs (Intel Xeon).", "Together these used 32 vCPU-minutes."]}}